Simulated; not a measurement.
{"formula": "Mn4Fe2GeSi", "space_group": "P-4m2", "property": "magnetic ground state among collinear orders", "method": {"name": "r²SCAN", "program": "dft", "known_error": "On metals of V to Ni other than oxides and halides in our tests, it told rightly whether a magnet has a net moment or is an antiferromagnet in 82 of 96, made strong magnets' net moments 14% too large on average, and gave moments to 13 of 22 that have no magnetic order. Its competing phases and elements may have used any of our builds. Put on one zero, their energies agreed within 0.13 meV per atom in nine of ten, but about one magnetic run in fifty ended in another state."}, "notes": ["The moments are spins alone, and a site's is that within a sphere whose radius is about 0.4 of its atom's shortest bond.", "A label such as Mn1 counts that element's sites, in the structure's order.", "The polarisation is averaged over about 0.1 eV.", "Moments that are too large can reverse the polarisation's sign, as they do in iron.", "r²SCAN puts the magnetic metals Cr, Fe and Co too low in energy beside many of their compounds, so one that has been made can seem unstable, most of all where that element is among its competing phases.", "In our tests r²SCAN made most magnetic metals' net moments too large, a few by over half. A weak moment can be several times too large, and even a large one may not be real.", "r²SCAN's large moments on Mn made several metals' volumes over 5% too large in our tests."], "caution": "Some of these results are doubtful; see the notes after them.", "values": {"magnetic_order": "ferrimagnetic", "kind_of_order_is_decided_in_this_method": true, "net_moment_μB_per_formula_unit": 2.73, "magnetisation_T": 0.32, "site_moments_μB": {"Mn1": -3.4, "Mn2": -3.3, "Mn3": 2.95, "Fe": 1.96, "Si": -0.03}, "spin_polarisation_at_fermi_level_percent": 19, "list_of_orders": [{"order": "the ground state's order (spins opposed in none of the Fe–Mn3 pairs at 2.55 Å, all of the Mn2–Mn3 pairs at 2.59 Å and all of the Fe–Mn1 pairs at 2.64 Å)", "energy_meV_per_magnetic_atom": -132}, {"order": "spins opposed in none of the Fe–Mn3 pairs at 2.55 Å, none of the Mn2–Mn3 pairs at 2.59 Å and all of the Fe–Mn1 pairs at 2.64 Å (2.6 μB on Fe)", "energy_meV_per_magnetic_atom": -48}, {"order": "spins opposed in none of the Fe–Mn3 pairs at 2.55 Å, all of the Mn2–Mn3 pairs at 2.59 Å and none of the Fe–Mn1 pairs at 2.64 Å", "energy_meV_per_magnetic_atom": -38}, {"order": "parallel spins (2.6 μB on Fe)", "energy_meV_per_magnetic_atom": 0}, {"order": "spins opposed in all of the Fe–Mn3 pairs at 2.55 Å, all of the Mn2–Mn3 pairs at 2.59 Å and none of the Fe–Mn1 pairs at 2.64 Å", "energy_meV_per_magnetic_atom": 5.1}, {"order": "Fe opposed to Mn (spins opposed in all of the Fe–Mn3 pairs at 2.55 Å, none of the Mn2–Mn3 pairs at 2.59 Å and all of the Fe–Mn1 pairs at 2.64 Å) (1.7 to 3.0 μB on Mn and 2.7 μB on Fe)", "energy_meV_per_magnetic_atom": 161}]}, "structure": {"cell": {"a": 3.61, "c": 7.603}, "sites": [["Mn", "1a", 0, 0, 0], ["Mn", "1c", 0.5, 0.5, 0.5], ["Mn", "2g", 0, 0.5, 0.2552], ["Fe", "2g", 0, 0.5, 0.7459], ["Ge", "1b", 0.5, 0.5, 0], ["Si", "1d", 0, 0, 0.5]], "relaxed_in": "r²SCAN", "starting_structure": "a calculated one from the Open Quantum Materials Database"}, "ground_state": {"method": "r²SCAN", "program": "dft", "energy_above_hull_meV_per_atom": 45}, "notes_on_the_results": {"notes": ["By their coarse meshes of k-points, the list's energies can be several meV off.", "The crystal's relaxation moved far from the starting structure.", "Spins are parallel out to 2.55 Å, and opposed in all of the Mn2–Mn3 pairs at 2.59 Å and in all of the Fe–Mn2 pairs at 2.60 Å.", "This is the lowest state found from 38 collinear starts. The list's distances and energies, per Mn or Fe atom, are from rougher runs with fewer k-points, on one structure close to the final one. With the two compared states relaxed and with the full k-points, this state lies 103 meV per Mn or Fe atom below parallel spins. The list leaves out further states, from +72 up."]}}